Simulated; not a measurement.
{"formula": "Cu(C5H14N2)(SCN)2", "space_group": "P2_1", "property": "a calculation that gave no result", "of": {"calculation": "a switching path"}, "method": {"name": "a switching path, for the crystal as relaxed in r²SCAN+rVV10", "program": "The DFT code for the ground state"}, "notes": ["The remaining notes are on the crystal's structure and ground state.", "Without a U, the gap in r²SCAN+rVV10 of a compound with moments on an open d shell can be several times too narrow.", "r²SCAN+rVV10 can choose the wrong magnetic order, or give one to a crystal that really has none."], "caution": "The crystal's structure or ground state is in some doubt; see the notes after the results.", "structure": {"cell": {"a": 8.028, "b": 6.809, "c": 10.655, "beta": 109.98}, "sites": [["Cu", "2a", 0.1641, -0.0094, 0.4123], ["C", "2a", 0.0764, 0.9567, 0.1134], ["C", "2a", 0.0839, 0.702, 0.805], ["C", "2a", 0.1227, 0.5327, 0.4628], ["C", "2a", 0.1542, 0.3601, 0.8063], ["C", "2a", 0.239, 0.0758, 0.1207], ["C", "2a", 0.3971, 0.0424, 0.2461], ["C", "2a", 0.3991, 0.0081, 0.7126], ["N", "2a", 0.0076, 0.5021, 0.7853], ["N", "2a", 0.0371, 0.4807, 0.5262], ["N", "2a", 0.3231, -0.0187, 0.598], ["N", "2a", 0.3602, 0.1153, 0.364], ["H", "2a", 0.0193, 0.3115, 0.2067], ["H", "2a", 0.0262, 0.4773, 0.9852], ["H", "2a", 0.1008, 0.2116, 0.7882], ["H", "2a", 0.1106, 0.8006, 0.1241], ["H", "2a", 0.1462, 0.7297, 0.7305], ["H", "2a", 0.1841, 0.7145, 0.9049], ["H", "2a", 0.2098, 0.2331, 0.1096], ["H", "2a", 0.2244, 0.3911, 0.7377], ["H", "2a", 0.2461, 0.3713, 0.909], ["H", "2a", 0.2767, 0.0346, 0.0348], ["H", "2a", 0.3368, 0.2635, 0.3545], ["H", "2a", 0.4291, 0.8861, 0.26], ["H", "2a", 0.4705, 0.0997, 0.4473], ["H", "2a", 0.5126, 0.119, 0.2373], ["S", "2a", 0.2421, 0.6029, 0.3744], ["S", "2a", 0.4925, 0.5388, 0.1301]], "relaxed_in": "r²SCAN+rVV10", "starting_structure": "a measured one from the Crystallography Open Database"}, "ground_state": {"method": "r²SCAN+rVV10", "program": "dft", "energy_above_hull_meV_per_atom": 183, "magnetic_order": "ferromagnetic", "kind_of_order_is_decided_in_this_method": false}, "notes_on_the_results": {"notes": ["The polarisation would be the change from a reference, a non-polar structure halfway to the reversed crystal, and each near one that DFT was given couldn't be relaxed, or changed too far as it relaxed. The search went on to far references, which take a large shear, or a shift of over 1.2 Å for some atom or 0.56 Å as a root mean square, but any that DFT was given couldn't be relaxed, or changed too far as it relaxed.", "The remaining notes are on the crystal's structure and ground state.", "Its volume ends 6% smaller than in the measured structure from which it began. The calculation leaves out thermal and zero-point expansion.", "The magnetic order is undecided, since the lowest states are too close to rank with confidence.", "The gap depends on the order: in r²SCAN+rVV10 and on the same k-points, another state, with opposed spins and no net moment, has a gap that is 0.05 eV wider."]}, "run_times": {"this_calculation": ["r²SCAN+rVV10 relaxation, 7 runs (56 atoms, spin-polarised): from 20 s (16 k-points, 2 steps) to 3.0 min (24 k-points, 29 steps) on 16 vCPUs (AMD EPYC), summing to 8.3 min.", "r²SCAN+rVV10 relaxation, unconverged (56 atoms, 24 k-points, spin-polarised, 30 steps): 3.4 min on 16 vCPUs (AMD EPYC).", "Together these used 3.1 vCPU-hours."]}}